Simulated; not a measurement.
{"formula": "YPd2Al2", "space_group": "P4/nmm", "property": "orbital make-up of the electronic states", "method": {"name": "r²SCAN, with Löwdin's projections of the states", "program": "our DFT code", "known_error": "In our tests on 61 crystals, our DFT code and VASP agreed within 0.05 eV on a centre and 1 point on a share nine times in ten, but another choice of orbitals often changes a share by 10 to 60% of itself, and typically moves a centre by 0.1 eV, or by 0.3 for an early metal's d and 0.7 for a metal's p."}, "notes": ["Our DFT code projects the states on free atoms' orbitals, made orthogonal by Löwdin's method, and our own script averages over energy, so counts and shares are approximate.", "A shell's centre is the mean energy of the middle 80% of its filled states, over all its element's atoms, and its marks are the means around their 10% and 90% points. Its count includes its share of the bonds, so a formally empty shell has one too.", "Energies are from the Fermi level, and states are counted down to −12 eV, or −17 for Y 4d and Al 3p. A shell may have gaps between its marks, so its centre is a mean and needn't be a level. Weight in a distant band can pull a mark far out, and the centre too.", "Densities of states are of both spins, and are converged to about 5%, except beside narrow peaks and in dips. Those at the Fermi level are averaged over about 0.1 eV, so beside a steep edge they take in its tail.", "The rest of the states lies in shells that aren't named, such as most elements' outer s, or in no orbital, as between the atoms. Most metals' empty p shells aren't projected on, so their neighbours' counts and shares take in part of that weight.", "The d shell of Y is wide enough to take in part of the neighbours' states, so its weight in the filled states and at the Fermi level can be too high."], "structure": {"origin_choice": 2, "cell": {"a": 4.256, "c": 10.146}, "sites": [["Y", "2c", 0.25, 0.25, 0.2488], ["Pd", "2a", 0.75, 0.25, 0], ["Pd", "2c", 0.25, 0.25, 0.6329], ["Al", "2b", 0.75, 0.25, 0.5], ["Al", "2c", 0.25, 0.25, 0.873]], "relaxed_in": "r²SCAN", "starting_structure": "a calculated one from the Alexandria database"}, "values": {"filled_shells": {"Y 4d": {"electrons_per_atom": 1.9, "centre_eV": -2.25, "lower_mark_eV": -5.9, "upper_mark_eV": -0.2}, "Pd 4d": {"electrons_per_atom": 9.3, "centre_eV": -3.82, "lower_mark_eV": -5.1, "upper_mark_eV": -2.5}, "Al 3p": {"electrons_per_atom": 2.2, "centre_eV": -2.88, "lower_mark_eV": -5.9, "upper_mark_eV": -0.3}}, "states_at_the_fermi_level_per_eV_per_atom": 0.65, "mean_states_per_eV_per_atom_in_ranges_from_the_fermi_level": {"−1.5 to 0 eV": 0.47, "−0.3 to 0 eV": 0.72, "0 to 0.3 eV": 0.6, "0 to 1.5 eV": 0.45}, "shares_at_the_fermi_level_percent": {"Al 3p": 39, "Y 4d": 33, "Pd 4d": 17, "the rest": 11}, "states_at_the_fermi_level_per_eV_per_atom_of_its_element": {"Y 4d": 1.08, "Pd 4d": 0.28, "Al 3p": 0.63}}, "ground_state": {"method": "r²SCAN", "program": "our DFT code", "energy_above_hull_meV_per_atom": 33, "magnetic_order": "none"}, "notes_on_the_results": {"notes": ["Within 1.5 eV of the Fermi level the density of states, per eV and atom and averaged over about 0.1 eV, is highest (0.73) at −0.15 eV. It stays above half of that from −1.23 to +0.88 eV. Within 1.5 eV of the Fermi level it is lowest (0.27) at −1.45 eV."]}, "run_times": {"this_property": ["Our DFT code, r²SCAN single point with density of states (10 atoms, 256 k-points, 1,792-point k-mesh for the density of states): 15 s on 16 vCPUs (AMD EPYC)."]}}